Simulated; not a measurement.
{"formula": "La2IrPt", "space_group": "Amm2", "property": "plasma frequency and Fermi velocity", "method": {"name": "r²SCAN", "program": "The DFT code and BoltzTraP2 26.3.1", "known_error": "In our tests on 28 metals, its plasma frequencies missed the measured ones by 13% in the median and were mostly too high, most of all in the magnets Fe and FeSn, at 1.7 and 2.6 times the measured."}, "notes": ["BoltzTraP2 interpolated the bands from 342 irreducible k-points. The sums over the Fermi surface are at 300 K, without spin–orbit coupling. The plasma frequency is Drude's, unscreened. All electrons are taken to have one mean free path λ, which isn't calculated. Correlations that make electrons heavier are left out."], "structure": {"cell": {"a": 4.369, "b": 4.022, "c": 11.186}, "sites": [["La", "2a", 0, 0, 0], ["La", "2b", 0.5, 0, 0.2765], ["Ir", "2a", 0, 0, 0.7335], ["Pt", "2b", 0.5, 0, 0.5534]], "relaxed_in": "r²SCAN", "starting_structure": "a calculated one from the Alexandria database"}, "values": {"plasma_frequency_eV": 4.63, "rms_fermi_velocity_1e5_m_per_s": 6.44, "resistivity_times_mean_free_path_1e-16_ohm_m2": 15.1, "lowest_plasma_frequency_eV": 4.18, "highest_plasma_frequency_eV": 4.94, "resistivity_times_mean_free_path_along_best_axis_1e-16_ohm_m2": 13.4, "resistivity_times_mean_free_path_along_worst_axis_1e-16_ohm_m2": 19.0}, "ground_state": {"method": "r²SCAN", "program": "dft", "energy_above_hull_meV_per_atom": 19, "magnetic_order": "none"}, "notes_on_the_results": {"notes": ["The plasma frequency is 4.94 eV along a, 4.75 along b and 4.18 along c, with a root mean square of 4.63. On their own k-mesh, these sums have 0.49 states per eV and atom at the Fermi level.", "The resistivity times λ is 13.4 × 10⁻¹⁶ Ω m² along a, 13.9 along b and 19.0 along c, with a harmonic mean of 15.1.", "The remaining notes are on the crystal's structure and ground state.", "The crystal lies 19 meV per atom above another structure of this formula, one built by analogy with a form of IrPtSn₂, in space group P-3m1."]}, "run_times": {"this_property": ["r²SCAN single point with band energies, 3 runs (4 atoms, 480 k-points): from 20 s (bands at 136 k-points) to 33 s (bands at 320 k-points) on 4 vCPUs (AMD EPYC), summing to 78 s.", "BoltzTraP2, band interpolation and Boltzmann transport, 2 runs (4 atoms, 3 bands): 4 s (136 irreducible k-points) and 5 s (342 irreducible k-points) on 4 vCPUs (Intel Xeon).", "Together these used 5.8 vCPU-minutes."]}}